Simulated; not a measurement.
{"formula": "MnInCrSe3", "space_group": "Cmcm", "property": "phonon spectrum", "method": {"name": "harmonic phonons by finite displacements in r²SCAN", "program": "The DFT code for the forces and phonopy 4.13 for the interpolation, with our own scripts for the force constants and sums", "known_error": "In our tests on crystals that r²SCAN makes magnetic metals, the highest optical frequency at Γ, without any longitudinal shift, was typically 4% from the measured one and at worst 19% (12 crystals), but it gave a stable ferromagnet (hcp Co) a large imaginary mode in two programs."}, "notes": ["The force constants are from frozen waves at 6 distinct wavevectors, on a superlattice that is at least 7 Å across. The softest waves were calculated again with more k-points.", "The electrons are smeared by 0.15 eV, which weakens any anomaly that comes from the Fermi surface.", "The sums over the modes are given whether or not the crystal survives to each temperature, and leave out anharmonicity, thermal expansion, the electrons' part and the spins' part.", "The forces are those of its calculated ferrimagnetic order at 0 K.", "The k-points can move a metal's low modes far: in our tests a denser mesh raised one by half in one metal, and made a large imaginary one real in another.", "An instability that the Fermi surface causes between the calculated wavevectors could be missed, as could a weak one to a uniform strain.", "The Debye temperature is that of a Debye spectrum with the same mean frequency, and can lie far from the usual one, which rests on the sound waves.", "Wavevectors q are in the reciprocal axes of the conventional cell. After ≡ comes the shortest equivalent one.", "The remaining notes are on the crystal's structure and ground state.", "Without a U, r²SCAN can turn an insulating sulfide or selenide with moments into a metal, as r²SCAN did GaV₄S₈ in our tests, though most such metals had no gap in HSE06 either.", "r²SCAN can give a metal moments that are too large, or that the real one lacks, and can choose the wrong order."], "caution": "Some of these results are doubtful; see the notes after them.", "values": {"has_imaginary_modes": null, "highest_frequency_cm-1": 282, "optical_frequencies_at_gamma_cm-1": [8, 37, 40, 45, 53, 57, 61, 64, 72, 79, 93, 96, 116, 127, 132, 132, 134, 152, 157, 163, 164, 167, 173, 174, 175, 198, 210, 215, 216, 238, 252, 274, 282], "frequencies_at_zone_boundary_cm-1": {"q = (1/2, 1/2, 0)": [14, 20, 55, 59, 61, 64, 74, 82, 92, 94, 95, 101, 106, 113, 120, 121, 127, 128, 129, 134, 150, 154, 163, 164, 172, 178, 188, 191, 194, 198, 217, 222, 228, 235, 272, 280], "q = (1, 0, 0) ≡ (0, 1, 0)": [18, 30, 40, 41, 42, 44, 48, 64, 66, 69, 75, 75, 81, 85, 87, 89, 125, 126, 126, 134, 153, 155, 157, 164, 175, 178, 179, 180, 194, 217, 217, 219, 239, 260, 275, 282], "q = (0, 0, 1/2)": [24, 24, 30, 30, 37, 37, 48, 48, 56, 56, 76, 76, 80, 80, 95, 95, 121, 121, 133, 133, 158, 158, 160, 160, 169, 169, 174, 174, 201, 201, 215, 215, 246, 246, 278, 278], "q = (1/2, 1/2, 1/2)": [24, 24, 57, 57, 63, 63, 75, 75, 91, 91, 96, 96, 106, 106, 118, 118, 128, 128, 131, 131, 151, 151, 159, 159, 175, 175, 186, 186, 194, 194, 217, 217, 232, 232, 276, 276], "q = (1, 0, 1/2) ≡ (0, 1, 1/2)": [34, 34, 42, 42, 53, 53, 54, 54, 62, 62, 73, 73, 84, 84, 92, 92, 110, 110, 126, 126, 153, 153, 157, 157, 179, 179, 179, 179, 207, 207, 218, 218, 245, 245, 280, 280]}, "dispersion_cm-1": {"(ζ, 0, 0)": {"ζ = 0": [0, 0, 0, 8, 37, 40, 45, 53, 57, 61, 64, 72, 79, 93, 96, 116, 127, 132, 132, 134, 152, 157, 163, 164, 167, 173, 174, 175, 198, 210, 215, 216, 238, 252, 274, 282], "ζ = 1/2*": [15, 19, 53, 56, 68, 69, 69, 82, 92, 95, 95, 101, 105, 113, 119, 120, 126, 130, 131, 132, 151, 154, 163, 164, 172, 182, 185, 190, 194, 198, 217, 222, 228, 235, 272, 280], "ζ = 1": [18, 30, 40, 41, 42, 44, 48, 64, 66, 69, 75, 75, 81, 85, 87, 89, 125, 126, 126, 134, 153, 155, 157, 164, 175, 178, 179, 180, 194, 217, 217, 219, 239, 260, 275, 282]}, "(0, ζ, 0)": {"ζ = 0": [0, 0, 0, 8, 37, 40, 45, 53, 57, 61, 64, 72, 79, 93, 96, 116, 127, 132, 132, 134, 152, 157, 163, 164, 167, 173, 174, 175, 198, 210, 215, 216, 238, 252, 274, 282], "ζ = 1/2*": [12, 22, 26, 33, 39, 46, 47, 50, 63, 69, 71, 73, 77, 89, 89, 104, 126, 129, 130, 133, 153, 158, 159, 164, 170, 176, 177, 180, 193, 214, 216, 218, 239, 256, 274, 282], "ζ = 1": [18, 30, 40, 41, 42, 44, 48, 64, 66, 69, 75, 75, 81, 85, 87, 89, 125, 126, 126, 134, 153, 155, 157, 164, 175, 178, 179, 180, 194, 217, 217, 219, 239, 260, 275, 282]}, "(0, 0, ζ)": {"ζ = 0": [0, 0, 0, 8, 37, 40, 45, 53, 57, 61, 64, 72, 79, 93, 96, 116, 127, 132, 132, 134, 152, 157, 163, 164, 167, 173, 174, 175, 198, 210, 215, 216, 238, 252, 274, 282], "ζ = 1/4*": [11, 16, 20, 31, 36, 38, 46, 50, 54, 60, 66, 74, 78, 90, 96, 110, 119, 127, 132, 134, 155, 158, 162, 162, 168, 172, 174, 175, 198, 207, 215, 216, 241, 250, 275, 281], "ζ = 1/2": [24, 24, 30, 30, 37, 37, 48, 48, 56, 56, 76, 76, 80, 80, 95, 95, 121, 121, 133, 133, 158, 158, 160, 160, 169, 169, 174, 174, 201, 201, 215, 215, 246, 246, 278, 278]}}, "density_of_states": {"bin_width_cm-1": 20, "percent_of_modes": [2, 5, 8, 11, 11, 8, 10, 9, 9, 8, 4, 7, 2, 5, 1]}, "mean_frequency_cm-1": 134, "mean_frequency_by_element_cm-1": {"Mn": 160, "In": 54, "Cr": 186, "Se": 135}, "debye_temperature_of_the_mean_frequency_K": 258, "widest_gap_cm-1": 12, "branch_groups": [{"branches": 34, "range_cm-1": [0, 260], "kinetic_energy_percent": {"Se": 51, "In": 18, "Cr": 17, "Mn": 14}}, {"branches": 2, "range_cm-1": [272, 282], "kinetic_energy_percent": {"Mn": 61, "Se": 32}}], "zero_point_energy_meV_per_atom": 25.0, "vibrational_free_energy_meV_per_atom": {"50 K": 24, "100 K": 17, "200 K": -8, "298 K": -45, "600 K": -202, "1000 K": -469}, "vibrational_entropy_J_per_K_mol_atoms": {"50 K": 7.0, "100 K": 16.9, "200 K": 31.3, "298 K": 40.6, "600 K": 57.7, "1000 K": 70.3}, "isochoric_heat_capacity_J_per_K_mol_atoms": {"50 K": 10.3, "100 K": 18.1, "200 K": 22.7, "298 K": 23.9, "600 K": 24.7, "1000 K": 24.8}, "isochoric_specific_heat_at_298_K_J_per_g_K": 0.312, "mean_on_site_force_constant_N_per_m": {"Mn": 103, "In": 24, "Cr": 116, "Se": 99}, "rms_displacement_along_one_axis_at_298_K_Å": null, "rms_displacement_along_one_axis_at_0_K_Å": null, "rms_displacement_by_axis_at_298_K_Å": null}, "structure": {"cell": {"a": 3.807, "b": 13.265, "c": 10.376}, "sites": [["Mn", "4c", 0, 0.4179, 0.25], ["In", "4c", 0, 0.7264, 0.25], ["Cr", "4a", 0, 0, 0], ["Se", "4c", 0, 0.0472, 0.25], ["Se", "8f", 0, 0.37, 0.0221]], "relaxed_in": "r²SCAN", "starting_structure": "a calculated one from the Open Quantum Materials Database"}, "ground_state": {"method": "r²SCAN", "program": "dft", "energy_above_hull_meV_per_atom": 105, "magnetic_order": "ferrimagnetic"}, "notes_on_the_results": {"notes": ["No mode is imaginary at the wavevectors that were calculated. Between them the interpolation dips to 11i cm⁻¹ in a few modes, which is probably its own error. Calculated directly at q = (1/3, 1, 0), where it gave 11i, the lowest mode is 9 cm⁻¹.", "The zone's boundary is listed only where a wave doubles the cell. The softest mode there has 97% of its kinetic energy on In, and moves the atoms mostly along c. In moves furthest.", "The displacements are unsettled and may be far off, and the sums at 50 to 200 K are less sure than the rest, since they rest on the longest waves, which the interpolation makes too soft.", "A mode at Γ or on the zone's boundary is too soft, beside the calculation's noise, to be sure of its frequency or that it's real.", "The dispersion's lines are in the reciprocal axes of the conventional cell, and run from Γ up to the wave that doubles the primitive cell. A point with * is interpolated, which is least sure for the lowest branches, and can make a real mode imaginary. On a superlattice under 10 Å across, a low mode with * can be off by half or more, as one was in our test of HfVGe. Here the interpolation may well make the lowest modes too soft.", "The remaining notes are on the crystal's structure and ground state.", "The crystal's relaxation moved far from the starting structure."]}, "run_times": {"this_property": ["r²SCAN single point, 106 runs (spin-polarised): from 16 s (12 atoms, 320 k-points) to 14 min (24 atoms, 384 k-points) on 16 vCPUs, summing to 9.3 h.", "phonopy, phonon spectrum and thermal properties from given force constants (12 atoms): 2 s on 4 vCPUs (Intel Xeon).", "phonopy, phonon density of states from given force constants (12 atoms): 2 s on 4 vCPUs (Intel Xeon).", "phonopy, phonon dispersion from given force constants (12 atoms): 3 s on 4 vCPUs (Intel Xeon).", "Together these used 149 vCPU-hours."]}}